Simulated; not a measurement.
{"formula": "NaAl11O17", "space_group": "P6_3/mmc", "property": "the elastic constants, and the bulk, shear and Young's moduli", "method": {"name": "small strains, starting from the crystal as relaxed in LAK", "program": "VASP 6.6.1", "run_in": "LAK", "as_run": ["VASP strained the relaxed crystal, in LAK."], "in_general": "The cell is strained slightly along each independent direction, its atoms are relaxed, and the elastic constants are read from the stresses, in the ground state's own method and magnetic order. The moduli are Hill's means for a dense polycrystal at 0 K. They say how a perfect crystal gives at first, and nothing of when it yields or breaks. Our DFT code, VASP or ABINIT gives the forces and stresses, and our own scripts fit the constants to them. Outside our DFT code they also relax the atoms, and they correct VASP's stress for its cutoff.", "caveats": ["Real β-alumina has extra Na and O, disordered in its conducting planes. This is the ideal NaAl₁₁O₁₇."]}, "notes": ["VASP strained the relaxed crystal, in LAK."], "values": {"bulk_modulus_in_GPa": 166, "shear_modulus_in_GPa": 76, "Young's_modulus_in_GPa": 198}, "structure": {"cell": {"a": 5.609, "c": 22.636}, "sites": [["Na", "2c", "1/3", "2/3", 0.25], ["Al", "2a", 0, 0, 0], ["Al", "4f", "1/3", "2/3", 0.5246], ["Al", "4f", "1/3", "2/3", 0.6756], ["Al", "12k", 0.1676, 0.3352, 0.1069], ["O", "2d", "1/3", "2/3", 0.75], ["O", "4e", 0, 0, 0.1411], ["O", "4f", "1/3", "2/3", 0.0556], ["O", "12k", 0.1573, 0.3146, 0.5498], ["O", "12k", 0.497, 0.994, 0.1459]], "relaxed_in": "LAK", "starting_structure": "a calculated one from the Materials Project"}, "notes_on_the_results": {"notes": ["Elastic constants in GPa (atoms relaxed under strains of about 1%, x along a and y in the plane of a and b): C₁₁ = 350, C₁₂ = 135, C₁₃ = 67.3, C₃₃ = 278, C₄₄ = 41.4.", "A polycrystal, by Hill's mean: bulk modulus 166 GPa, shear modulus 76.0 GPa, Young's modulus 198 GPa, Poisson's ratio 0.30."]}, "run_times": {"this_calculation": ["The learned potential PET-OMat, finite-difference Hessian to precondition DFT's relaxation, 5 runs (58 atoms): 9 to 19 s each on 4 vCPUs (AMD EPYC), summing to 69 s.", "VASP, LAK relaxation in a fixed cell for the elastic constants, 3 runs (58 atoms, 50 k-points): from 15 min (1 step) to 36 min (3 steps) on 16 vCPUs, summing to 75 min.", "VASP, LAK relaxation in a fixed cell for the elastic constants, 2 runs (58 atoms, 50 k-points): 24 min (6 steps) and 33 min (7 steps) on 32 vCPUs.", "Together these used 50 vCPU-hours."]}}